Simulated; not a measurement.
{"formula": "BaLaAuSe2S", "space_group": "Cmcm", "property": "electronic permittivity and Born charges", "method": {"name": "HSE06 perturbation theory, with the ions held, on the structure from r²SCAN+rVV10", "program": "dft", "known_error": "In our tests of HSE06 on 19 crystals without moments, the electronic permittivity was typically 2% from the measured one, and at worst 35% too low."}, "notes": ["The indices and the reflectance, at normal incidence, hold well below the gap and above the vibrations, and the polarisability is by Clausius and Mossotti's relation. A single permittivity is a mean over directions, and the single index and the reflectance follow from the mean electronic permittivity. The principal indices are listed lowest first, and the birefringence is their spread.", "Tensors have x along a and y in the plane of a and b, and a Born tensor is that of the atom at its site's listed position, with a row for each direction of the field.", "The structure's stability wasn't tested in HSE06.", "The values leave out spin–orbit coupling.", "The remaining notes are on the crystal's structure and ground state.", "The gap in r²SCAN+rVV10 is typically 20 to 30% too narrow, by our tests."], "caution": "Some of these results are doubtful; see the notes after them.", "values": {"electronic_permittivity": 6.7, "refractive_index": 2.59, "principal_refractive_indices": [2.506, 2.611, 2.646], "birefringence": 0.141, "reflectance_below_the_gap": 0.196, "electronic_polarisability_Å3_per_formula_unit": 25.4, "electronic_permittivity_tensor": [[7.0, 0, 0], [0, 6.28, 0], [0, 0, 6.82]], "born_charges_e": [{"site": "Ba", "mean": 2.99, "tensor": [[2.71, 0, 0], [0, 3.51, 0], [0, 0, 2.75]]}, {"site": "La", "mean": 3.83, "tensor": [[4.34, 0, 0], [0, 2.57, 0.61], [0, 0.54, 4.58]]}, {"site": "Au", "mean": 0.7, "tensor": [[0.91, 0, 0], [0, 0.71, 0], [0, 0, 0.48]]}, {"site": "Se", "mean": -2.41, "tensor": [[-2.59, 0, 0], [0, -2.3, 0.18], [0, 0.32, -2.35]]}, {"site": "S", "mean": -2.69, "tensor": [[-2.76, 0, 0], [0, -2.19, 0], [0, 0, -3.11]]}]}, "structure": {"cell": {"a": 4.298, "b": 13.997, "c": 10.786}, "sites": [["Ba", "4c", 0, 0.2602, 0.25], ["La", "4a", 0, 0, 0], ["Au", "4c", 0, 0.53, 0.25], ["Se", "8f", 0, 0.3543, 0.5596], ["S", "4c", 0, 0.9251, 0.25]], "relaxed_in": "r²SCAN+rVV10", "starting_structure": "a calculated one from the Open Quantum Materials Database"}, "ground_state": {"method": "r²SCAN+rVV10", "program": "dft", "energy_above_hull_meV_per_atom": 16, "magnetic_order": "none"}, "notes_on_the_results": {"notes": ["Those differ slightly, which adds to the error of any difference between the runs, and can by itself fail a check.", "The field's k-mesh was a little too coarse. So HSE06's response is corrected by two thirds of the change that r²SCAN shows from that mesh to a converged one, since HSE06's electronic permittivity changed by about that share in our tests. Uncorrected, the mean electronic permittivity is 6.53."]}, "run_times": {"this_property": ["HSE06 single point (12 atoms, 16 k-points): 14 s on 16 vCPUs (AMD EPYC).", "HSE06 DFPT permittivity and Born charges with their ground state (12 atoms, 16 k-points): 16 min on 16 vCPUs (AMD EPYC).", "r²SCAN DFPT permittivity and Born charges with their ground state (12 atoms, 16 k-points): 2.4 min on 4 vCPUs (AMD EPYC).", "r²SCAN DFPT permittivity and Born charges with their ground state (12 atoms, 81 k-points, further k-points of its own for the field's response): 72 s on 16 vCPUs (AMD EPYC).", "Together these used 4.9 vCPU-hours."]}}